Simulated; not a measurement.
{"formula": "TlPt2S3", "space_group": "P-3m1", "property": "phonon spectrum", "method": {"name": "harmonic phonons by finite displacements in r²SCAN", "program": "The DFT code for the forces and phonopy 4.13 for the interpolation, with our own scripts for the force constants and sums", "known_error": "In our tests of r²SCAN on insulators without moments, the highest optical frequency at Γ, without any longitudinal shift, was typically 1.3% from the measured one (91 crystals) and the entropy at 298 K 1.2% (62), with nine in ten within about 6 and 4%, but one soft polar mode was 30% too low."}, "notes": ["The force constants are from frozen waves at 4 distinct wavevectors, on a superlattice that is at least 12 Å across.", "The LO–TO splitting is from Born charges and ε∞ found by perturbation theory with r²SCAN.", "The sums over the modes are given whether or not the crystal survives to each temperature, and leave out anharmonicity and thermal expansion.", "An instability between the calculated wavevectors could be missed, as could a weak one to a uniform strain.", "The Debye temperature is that of a Debye spectrum with the same mean frequency, and can lie far from the usual one, which rests on the sound waves.", "The dispersion's lines are in the reciprocal axes of the conventional cell, and run from Γ up to the wave that doubles the primitive cell. A point with * is interpolated, which is least sure for the lowest branches, and can make a real mode imaginary. At ζ = 0 the longitudinal modes have their shift for that direction.", "The vibrations are calculated without spin–orbit coupling, which can shift them with such heavy atoms."], "caution": "The crystal's structure or ground state is in some doubt; see the notes after the results.", "structure": {"cell": {"a": 7.136, "c": 6.079}, "sites": [["Tl", "2d", "1/3", "2/3", 0.3736], ["Pt", "1a", 0, 0, 0], ["Pt", "3e", 0.5, 0, 0], ["S", "6i", 0.1698, 0.8302, 0.8075]], "relaxed_in": "r²SCAN", "starting_structure": "a calculated one from the Materials Project"}, "values": {"has_imaginary_modes": false, "highest_frequency_cm-1": 364, "optical_frequencies_at_gamma_cm-1": [43, 43, 44, 44, 59, 61, 79, 79, 107, 107, 111, 123, 138, 187, 187, 269, 269, 291, 291, 296, 296, 299, 302, 310, 319, 319, 319, 326, 331, 331, 347, 347, 352], "frequencies_at_zone_boundary_cm-1": {"A": [23, 23, 30, 40, 40, 42, 42, 57, 70, 79, 79, 105, 105, 107, 122, 141, 186, 186, 270, 270, 291, 291, 294, 294, 300, 305, 309, 317, 322, 322, 328, 328, 328, 348, 348, 353], "L": [30, 34, 39, 39, 47, 48, 58, 58, 60, 64, 82, 94, 103, 103, 118, 132, 147, 176, 274, 279, 286, 288, 288, 300, 303, 310, 310, 310, 317, 323, 326, 330, 349, 351, 358, 360], "M": [34, 38, 38, 44, 45, 47, 57, 60, 64, 65, 82, 92, 101, 102, 118, 132, 147, 176, 274, 278, 286, 288, 291, 300, 301, 309, 310, 310, 317, 324, 325, 330, 349, 349, 359, 361]}, "dispersion_cm-1": {"(ζ, 0, 0)": {"ζ = 0": [0, 0, 0, 43, 43, 44, 47, 59, 61, 79, 81, 107, 108, 111, 123, 138, 187, 187, 269, 269, 291, 291, 296, 296, 299, 302, 310, 319, 319, 326, 327, 331, 333, 347, 347, 352], "ζ = 1/4*": [17, 25, 37, 43, 44, 48, 56, 57, 60, 74, 79, 96, 102, 112, 120, 129, 173, 182, 272, 273, 289, 289, 294, 297, 302, 304, 307, 315, 319, 325, 328, 330, 337, 351, 354, 357], "ζ = 1/2": [34, 38, 38, 44, 45, 47, 57, 60, 64, 65, 82, 92, 101, 102, 118, 132, 147, 176, 274, 278, 286, 288, 291, 300, 301, 309, 310, 310, 317, 324, 325, 330, 349, 349, 359, 361]}, "(ζ, ζ, 0)": {"ζ = 0": [0, 0, 0, 43, 43, 44, 47, 59, 61, 79, 81, 107, 108, 111, 123, 138, 187, 187, 269, 269, 291, 291, 296, 296, 299, 302, 310, 319, 319, 326, 327, 331, 333, 347, 347, 352], "ζ = 1/3*": [31, 38, 38, 39, 46, 49, 49, 64, 64, 82, 89, 89, 96, 109, 109, 116, 163, 163, 276, 276, 288, 290, 292, 292, 301, 307, 307, 316, 323, 323, 327, 327, 350, 350, 356, 364], "ζ = 1/2": [34, 38, 38, 44, 45, 47, 57, 60, 64, 65, 82, 92, 101, 102, 118, 132, 147, 176, 274, 278, 286, 288, 291, 300, 301, 309, 310, 310, 317, 324, 325, 330, 349, 349, 359, 361]}, "(0, 0, ζ)": {"ζ = 0": [0, 0, 0, 43, 43, 44, 44, 59, 76, 79, 79, 107, 107, 111, 123, 141, 187, 187, 269, 269, 291, 291, 296, 296, 299, 302, 310, 319, 319, 319, 329, 331, 331, 347, 347, 352], "ζ = 1/4*": [15, 15, 21, 42, 42, 43, 43, 57, 73, 79, 79, 106, 106, 109, 123, 141, 187, 187, 270, 270, 291, 291, 295, 295, 299, 303, 310, 318, 320, 320, 328, 329, 329, 348, 348, 353], "ζ = 1/2": [23, 23, 30, 40, 40, 42, 42, 57, 70, 79, 79, 105, 105, 107, 122, 141, 186, 186, 270, 270, 291, 291, 294, 294, 300, 305, 309, 317, 322, 322, 328, 328, 328, 348, 348, 353]}}, "density_of_states": {"bin_width_cm-1": 20, "percent_of_modes": [1, 8, 13, 7, 6, 6, 4, 1, 3, 1, 0, 0, 0, 6, 11, 13, 10, 9, 1]}, "mean_frequency_cm-1": 197, "mean_frequency_by_element_cm-1": {"Tl": 46, "Pt": 126, "S": 295}, "debye_temperature_of_the_mean_frequency_K": 378, "widest_gap_cm-1": 82, "branch_groups": [{"branches": 16, "range_cm-1": [0, 141], "kinetic_energy_percent": {"Pt": 54, "Tl": 37}}, {"branches": 2, "range_cm-1": [147, 187], "kinetic_energy_percent": {"Pt": 92}}, {"branches": 2, "range_cm-1": [269, 279], "kinetic_energy_percent": {"S": 88, "Pt": 12}}, {"branches": 16, "range_cm-1": [286, 364], "kinetic_energy_percent": {"S": 92}}], "zero_point_energy_meV_per_atom": 36.7, "vibrational_free_energy_meV_per_atom": {"50 K": 35, "100 K": 30, "200 K": 9, "298 K": -23, "600 K": -160, "1000 K": -401}, "vibrational_entropy_J_per_K_mol_atoms": {"50 K": 6.7, "100 K": 14.2, "200 K": 26.2, "298 K": 34.8, "600 K": 51.3, "1000 K": 63.8}, "isochoric_heat_capacity_J_per_K_mol_atoms": {"50 K": 8.3, "100 K": 13.8, "200 K": 20.3, "298 K": 22.6, "600 K": 24.3, "1000 K": 24.7}, "isochoric_specific_heat_at_298_K_J_per_g_K": 0.196, "mean_on_site_force_constant_N_per_m": {"Tl": 28, "Pt": 255, "S": 174}, "rms_displacement_along_one_axis_at_298_K_Å": {"Tl": 0.15, "Pt": 0.099, "S": 0.107}, "rms_displacement_along_one_axis_at_0_K_Å": {"Tl": 0.044, "Pt": 0.032, "S": 0.048}, "rms_displacement_by_axis_at_298_K_Å": {"Tl": {"c": 0.134, "perpendicular to c": 0.157}, "Pt": {"c": 0.132, "perpendicular to c": 0.078}, "S": {"c": 0.131, "perpendicular to c": 0.092}}}, "ground_state": {"method": "r²SCAN", "program": "dft", "energy_above_hull_meV_per_atom": 0, "magnetic_order": "none"}, "notes_on_the_results": {"notes": ["The optical frequencies at Γ are without the shift of the longitudinal modes, which takes none above the highest.", "The zone's boundary is listed only where a wave doubles the cell. The softest mode there has 64% of its kinetic energy on Pt, 22% on Tl and 15% on S, and moves the atoms mostly perpendicular to c.", "The remaining notes are on the crystal's structure and ground state.", "Without spin–orbit coupling, a narrow gap in r²SCAN of a compound of Sb, Te, Hg or Tl can be too wide as well as too narrow."]}, "run_times": {"this_property": ["r²SCAN single point (12 atoms, 144 k-points): 12 s on 4 vCPUs (AMD EPYC).", "r²SCAN single point, 40 runs: from 13 s (12 atoms, 144 k-points) to 39 s (24 atoms, 72 k-points) on 16 vCPUs (AMD EPYC), summing to 18 min.", "r²SCAN DFPT permittivity and Born charges with their ground state (12 atoms, 5×5×5 k-mesh, 392-point k-mesh for the density and further k-points of its own for the field's response): 80 s on 16 vCPUs (AMD EPYC).", "phonopy, phonon spectrum and thermal properties from given force constants (12 atoms): 4 s on 4 vCPUs (AMD EPYC).", "phonopy, phonon density of states from given force constants (12 atoms): 3 s on 4 vCPUs (AMD EPYC).", "phonopy, phonon dispersion from given force constants (12 atoms): 2 s on 4 vCPUs (AMD EPYC).", "Together these used 5.3 vCPU-hours."]}}